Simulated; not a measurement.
{"formula": "RbTiO(AsO4)", "space_group": "Pna2_1", "property": "the electronic and static permittivities, Born charges and optical vibrations at Γ", "method": {"name": "the dielectric response, starting from the crystal as relaxed in r²SCAN+rVV10", "program": "our DFT code", "run_in": "r²SCAN+rVV10", "as_run": ["Our DFT code calculated the response to a field by perturbation theory in r²SCAN, and the vibrations at Γ from displacements in r²SCAN+rVV10, for the relaxed crystal."], "by_quantity": ["birefringence: r²SCAN, of the electrons alone, at long wavelengths; in size", "electronic permittivity: r²SCAN", "refractive index: r²SCAN, of the electrons alone, at long wavelengths"], "in_general": "Perturbation theory gives the electronic permittivity and, except in most magnets, the Born charges. Where it can't take the ground state's functional, another stands in. Harmonic vibrations give the ions' part. Against measurements, r²SCAN's electronic permittivity was typically 5% off (HSE06's 2%), at worst 31% high or 66% low, and the top frequency 3%. Across 120 crystals, r²SCAN's static permittivity was typically 4% off below 20, and 21% above. Our DFT code gives the electrons' response and force constants. A repeat uses VASP. Our own scripts take slopes where runs give only forces or Berry phases, impose symmetry and sum rules, find the modes, and apply Gonze and Lee's formulas."}, "notes": ["Our DFT code calculated the response to a field by perturbation theory in r²SCAN, and the vibrations at Γ from displacements in r²SCAN+rVV10, for the relaxed crystal."], "structure": {"cell": {"a": 13.208, "b": 6.67, "c": 10.711}, "sites": [["Rb", "4a", 0.1103, 0.1911, 0], ["Rb", "4a", 0.117, 0.7821, 0.2457], ["Ti", "4a", 0.1274, 0.505, 0.5669], ["Ti", "4a", 0.2466, 0.7644, 0.8182], ["As", "4a", 0.0009, 0.3296, 0.3129], ["As", "4a", 0.1796, 0.0074, 0.5603], ["O", "4a", 0.0088, 0.5392, 0.6785], ["O", "4a", 0.0119, 0.4929, 0.4299], ["O", "4a", 0.0996, 0.8247, 0.8345], ["O", "4a", 0.1056, 0.1863, 0.2933], ["O", "4a", 0.1059, 0.2065, 0.5928], ["O", "4a", 0.1091, 0.8059, 0.5232], ["O", "4a", 0.2173, 0.5627, 0.6837], ["O", "4a", 0.2177, 0.451, 0.4338], ["O", "4a", 0.2397, 0.5446, 0.9389], ["O", "4a", 0.2427, 0.4631, 0.1824]], "relaxed_in": "r²SCAN+rVV10", "starting_structure": "a measured one from the Crystallography Open Database"}, "values": {"electronic_permittivity": "3.6 (in r²SCAN)", "static_permittivity": 19.5, "refractive_index": "1.899 (in r²SCAN)", "birefringence": "0.114 (in r²SCAN)", "lowest_optical_vibration_at_Γ_in_cm⁻¹": 40, "highest_vibration_at_Γ_without_the_longitudinal_shift_in_cm⁻¹": 938, "highest_vibration_at_Γ_with_the_longitudinal_shift_in_cm⁻¹": 940}, "notes_on_the_results": {"notes": ["Electronic permittivity ε∞, with the ions held: 3.44 along a, 3.50 along b and 3.87 along c, with a mean of 3.60. Well below the gap and above the vibrations, the mean gives a refractive index of 1.899, and the birefringence is 0.114.", "Born charges in e, as means over directions, with their range over an element's sites: Rb +1.28, Ti +5.70 to +6.03, As +3.89 to +3.97, O −2.83 to −1.96.", "Static permittivity, with the ions free and the cell held: 12.9 along a, 15.9 along b and 29.8 along c, with a mean of 19.5. Of the 15.9 that the ions add to the mean, 2.37 comes from the vibration at 169 cm⁻¹ (kinetic energy 49% Ti, 37% O and 12% As) and 1.68 from that at 217 cm⁻¹ (61% O, 19% Ti and 19% As). The lowest vibration that adds 0.1 or more is at 40 cm⁻¹ (36% Rb, 35% O, 15% As and 15% Ti), and adds 0.56. The polar vibrations' mean frequency, weighted by what each adds and taken over inverse squares, is 127 cm⁻¹.", "Optical vibrations at Γ, without the longitudinal shift, run from 40 to 938 cm⁻¹, and number 189. The lowest one's kinetic energy is 36% Rb, 35% O, 15% As and 15% Ti, and the highest one's 86% O and 11% As. With the field that a long polar wave brings, the highest frequency in any direction is 940 cm⁻¹."]}, "run_times": {"this_calculation": ["Our DFT code, r²SCAN+rVV10 finite-difference Γ-point phonons with their ground state (64 atoms, 12 k-points): 27 min on 16 vCPUs (Intel Xeon).", "Our DFT code, r²SCAN DFPT permittivity and Born charges with their ground state (64 atoms, 12 k-points, further k-points of its own for the field's response): 2.0 min on 16 vCPUs (Intel Xeon).", "Together these used 7.7 vCPU-hours."]}}